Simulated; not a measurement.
{"formula": "HgZnF5", "space_group": "C2/c", "property": "Bader charges", "method": {"name": "r²SCAN, with Bader's analysis of the density", "program": "our DFT code", "known_error": "In our tests on over 100 crystals, our DFT code's and VASP's mean charges of an element differed by 0.01 e in the median, and by about 0.3 e at most, in perchlorates, where our DFT code's match a calculation with all the electrons."}, "notes": ["Sites are numbered by element in the order of the structure's list, and are given only where an element's atoms differ by 0.05 e or more.", "A Bader charge is not an oxidation state: in a salt it's usually smaller, and in an alloy it also counts how the atoms share the space.", "Our own script averages the atoms' charges, and gives any maximum of the density on a bond between two like atoms of a non-metal or metalloid to those atoms.", "Electrons between the atoms, as in an electride, count as an atom's unless the density has a maximum there.", "The values leave out spin–orbit coupling."], "caution": "The crystal's structure or ground state is in some doubt; see the notes after the results.", "structure": {"cell": {"a": 8.839, "b": 6.485, "c": 7.648, "beta": 115.69}, "sites": [["Hg", "4e", 0, 0.4511, 0.25], ["Zn", "4a", 0, 0, 0], ["F", "4e", 0, 0.0857, 0.25], ["F", "8f", 0.0221, 0.296, 0.9686], ["F", "8f", 0.2424, 0.0409, 0.629]], "relaxed_in": "r²SCAN", "starting_structure": "a calculated one from the Alexandria database"}, "values": {"mean_charges_e": {"Hg": 1.6, "Zn": 1.65, "F": -0.65}, "charges_of_unlike_sites_e": {"F1": -0.7, "F2": -0.66, "F3": -0.61}, "mean_basin_volumes_Å3": {"Hg": 15.9, "Zn": 7.9, "F": 14.8}}, "ground_state": {"method": "r²SCAN", "program": "our DFT code", "energy_above_hull_meV_per_atom": 37, "magnetic_order": "none"}, "notes_on_the_results": {"notes": ["The remaining notes are on the crystal's structure and ground state.", "By the formula's charges, there are holes on its Hg or its anions, which r²SCAN may spread too far. So the real crystal may have moments or a gap, as most other salts with such holes do in our calculations."]}, "run_times": {"this_property": ["Our DFT code, r²SCAN single point with Bader charges (14 atoms, 486 k-points): 28 s on 16 vCPUs (Intel Xeon)."]}}